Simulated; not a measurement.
{"series": "Guests making the same hops into vacancies of amorphous Mo₂C, in which only the guest changes", "guest": "Zr", "host": "amorphous Mo₂C", "what": "One Zr atom on a site of Mo, hopping into a vacancy of that site's element beside it. A real glass needn't diffuse by vacancies, which can close up, above all when it's warm.", "method": "Plane-wave PAW DFT in our DFT code, in neutral cells at the host's own lattice, with a Gaussian smearing of 0.1 eV and no vibrational terms. r²SCAN relaxed the atoms to about 0.025 eV/Å, and ran climbing-image elastic bands to 0.06, at the one k-point (¼, ¼, ¼) and without the program's default test that a top has only one unstable direction. Its energies are single points with a search for lower electronic states, on a shifted 2×2×2 mesh, with a smooth cutoff centred on 510 eV, and are extrapolated to no smearing. PBEsol and RPBE have the same structures, scaled to the host's volume in that functional, with no relaxation or search of their own, so a very low barrier can come out negative. They start from r²SCAN's state, or for a foreign guest from V to Ni afresh, with a moment on it.", "search": "The learned potential PET-MAD-S 1.6 tried 24 random vacancies, each with up to three of its nearest like atoms. 24 stayed open at both ends of a hop with a barrier, and each took its easiest such hop. r²SCAN ran 12 of them for the host's own atom, and these are among those that it confirmed. So they aren't a fair sample of all its sites, and probably favour that atom over a guest. A guest starts from that atom's band. The potential also relaxed three bowed paths for it, and r²SCAN ran the lowest that went another way, if that was about as low. Other neighbours' hops, and the vacancy's way back round the guest, weren't tried.", "definitions": "The substitution energy is that of exchanging a host atom for the guest, with both elements as reservoirs. It and the binding count from any lower state to which the host relaxed once its atom was put back (host_settled_by_eV). A vacancy's formation energy is against its own element too. The binding is positive where the guest makes the vacancy cheaper to form. The barrier is the path's top over its start. The activation over the host's own atom is the guest's barrier, less that atom's on the same hop and less the binding. An element's reference is its crystal, relaxed in each functional: hexagonal close-packed Zr; body-centred cubic Mo. A rate is (kT/h) exp(−barrier/kT), with that prefactor assumed, for a guest that is already at the start. It ignores the hop back, and so is no rate of diffusion. Neighbours lie within 0.45 Å of the sum of the two covalent radii. Charges and volumes are Bader's, and are null where the program warned of unstable basins at or beside the guest, and for Be, whose charges proved erratic. Moments are Hirshfeld's, and in a host that is otherwise no magnet a small one on the cell alone may be an artefact. atoms_near lists those within 3.6 Å of the guest, by their x, y and z from it in Å. band is at the one k-point, and gives each image's distance of the guest from its start in Å, and its energy in eV. Of the other bands, an unfinished one was usually stopped as too high, so its top is no saddle, and one to no well ends under 0.05 eV below its top. band's_warnings are the program's own codes. estimated_change_at_a_relaxed_volume_eV comes from the pressures and the bulk modulus, and isn't included in any value.", "lab_check": "This sort of host hasn't been checked. In metallic glasses, changes between guests in the main method's mean activation over the host's own atom missed those in measured activation energies of diffusion by 105% of their size.", "known_errors": "Sites differ, and one guest's barriers in one host scatter by a median 60% of their mean. A missed path leaves a barrier too high. Twice as many bowed paths from another seed moved 48 barriers by a mean of 0.000 eV (0.0% of their mean size). Going from the one k-point to the mesh moved 1309 barriers of voids and vacancies by a mean of 0.05 eV (5% of their mean size), and a 3×3×3 mesh then moved 16 voids' barriers by a mean of 0.02 eV (1% of their mean size). VASP's r²SCAN, on the same structures, differed from 23 barriers by a mean of 0.005 eV (0.5% of their mean size). The test of a top's order left 13 voids' barriers unchanged, 12 of them in metallic glasses. Three more, in trial cells of nitrides, gave no comparison, as the repeat found a lower start. No larger cell was tried.", "the_host": {"cells": "3 periodic cells with no surface, chosen from four or five for a low energy and no strong Bragg peak, though so small a cell can be partly ordered or demixed. Learned potentials quenched them from the melt (NEP89, under 1 GPa, at about 40 and 200 K/ps). The learned PET-MAD-S 1.6 annealed each briefly and kept whichever of 470 or more local disturbances, swaps of unlike atoms among them, lowered it, and r²SCAN relaxed it to about zero stress. Such a glass can still settle further, and a deposited film can be more porous, less pure or crystalline.", "atoms_in_a_cell": {"C": 36, "Mo": 72}, "in_r²SCAN_without_spin": {"density_g_cm3": 9.02, "one_cell's_rough_bulk_modulus_GPa": 280, "states_at_the_Fermi_level_per_eV_and_atom": 0.53, "mean_Bader_charges_e": {"C": -1.48, "Mo": 0.74}}}, "over_the_hops": {"on_Mo_sites": {"substitution_energy_eV": {"count": 4, "mean": {"r²SCAN": -0.48, "PBEsol": -0.4, "RPBE": -0.37}, "r²SCAN's_range": [-0.75, -0.05], "r²SCAN's_standard_error": 0.15, "methods'_agreement_beyond_0.05_eV": {"on_each_member's_sign": {"agree": 3, "disagree": 0, "too_close_to_tell": 1}, "on_each_pair's_order": {"agree": 5, "disagree": 0, "too_close_to_tell": 1}}}, "binding_to_the_vacancy_eV": {"count": 2, "mean": {"r²SCAN": 0.55, "PBEsol": 0.54, "RPBE": 0.51}, "r²SCAN's_range": [0.46, 0.64], "r²SCAN's_standard_error": 0.09, "methods'_agreement_beyond_0.05_eV": {"on_each_member's_sign": {"agree": 2, "disagree": 0}, "on_each_pair's_order": {"agree": 1, "disagree": 0}}}, "barrier_eV": {"count": 2, "mean": {"r²SCAN": 0.77, "PBEsol": 0.69, "RPBE": 0.71}, "r²SCAN's_range": [0.47, 1.06], "r²SCAN's_standard_error": 0.29, "methods'_agreement_beyond_0.05_eV": {"on_each_member's_sign": {"agree": 2, "disagree": 0}, "on_each_pair's_order": {"agree": 1, "disagree": 0}}}, "activation_over_the_host's_own_atom_eV": {"count": 2, "mean": {"r²SCAN": -0.94, "PBEsol": -0.99, "RPBE": -0.89}, "r²SCAN's_range": [-1.74, -0.15], "r²SCAN's_standard_error": 0.79, "methods'_agreement_beyond_0.05_eV": {"on_each_member's_sign": {"agree": 2, "disagree": 0}, "on_each_pair's_order": {"agree": 1, "disagree": 0}}}}}, "hops": [{"hop": 1, "cell": 1, "between_sites_of": "Mo", "no_barrier": "From both sites the guest relaxed to within 1 Å of one place, so it makes no hop between them.", "no_binding": "The guest's places with and without the vacancy are 2.1 Å apart, so the difference between two sites would count as binding.", "doubts": ["At the start, the guest lies over 1 Å from its place in the hop of the host's own atom."], "substitution_energy_eV": {"r²SCAN": -0.05, "PBEsol": -0.04, "RPBE": 0.0}, "barrier_of_the_host's_own_atom_eV": {"r²SCAN": 0.32, "PBEsol": 0.25, "RPBE": 0.34}, "vacancy's_formation_energy_with_no_guest_eV": {"r²SCAN": 1.56, "PBEsol": 1.97, "RPBE": 1.5}, "in_r²SCAN": {"with_no_vacancy": {"distance_from_the_site_Å": 0.0, "neighbours": {"C": {"count": 2, "shortest_Å": 2.34, "mean_Å": 2.36}, "Mo": {"count": 10, "shortest_Å": 2.7, "mean_Å": 2.92}}, "charge_e": 1.28, "volume_Å³": 13.1, "moment_μB": 0.0}, "at_the_start": {"neighbours": {"C": {"count": 4, "shortest_Å": 2.23, "mean_Å": 2.49}, "Mo": {"count": 13, "shortest_Å": 2.81, "mean_Å": 3.21}}, "charge_e": 1.7, "volume_Å³": 13.5, "moment_μB": 0.0, "atoms_near": "C 1.98 -0.36 0.95; C -0.37 1.55 -1.67; C -1.76 1.35 1.08; Mo -1.45 -2.11 1.15; C -1.10 -2.56 -0.99; Mo 0.88 2.82 -0.64; Mo 1.14 0.45 -2.77; Mo 2.99 0.79 -0.73; Mo -1.61 0.10 2.75; Mo -1.88 0.57 -2.57; Mo 1.18 -0.06 3.05; Mo 2.30 1.77 1.55; Mo -1.92 2.62 -0.53; Mo -0.38 2.57 2.05; C -0.14 -1.74 2.83; Mo -0.42 -1.78 -2.83; Mo -3.33 0.09 0.53; Mo 1.61 -2.50 1.69"}}}, {"hop": 2, "cell": 1, "between_sites_of": "Mo", "barrier_eV": {"r²SCAN": 0.47, "PBEsol": 0.44, "RPBE": 0.51}, "end_over_start_eV": {"r²SCAN": -0.63, "PBEsol": -0.67, "RPBE": -0.56}, "substitution_energy_eV": {"r²SCAN": -0.65, "PBEsol": -0.54, "RPBE": -0.55}, "binding_to_the_vacancy_eV": {"r²SCAN": 0.64, "PBEsol": 0.61, "RPBE": 0.56}, "activation_over_the_host's_own_atom_eV": {"r²SCAN": -1.74, "PBEsol": -1.74, "RPBE": -1.62}, "barrier_of_the_host's_own_atom_eV": {"r²SCAN": 1.57, "PBEsol": 1.57, "RPBE": 1.57}, "vacancy's_formation_energy_with_no_guest_eV": {"r²SCAN": 2.3, "PBEsol": 2.8, "RPBE": 2.22}, "log10_of_the_hop's_rate_per_s": {"100 °C": {"r²SCAN": 6.5, "PBEsol": 7.0, "RPBE": 6.1, "spread": 0.9}, "400 °C": {"r²SCAN": 9.6, "PBEsol": 9.9, "RPBE": 9.4, "spread": 0.5}}, "in_r²SCAN": {"with_no_vacancy": {"distance_from_the_site_Å": 0.1, "neighbours": {"C": {"count": 4, "shortest_Å": 2.24, "mean_Å": 2.32}, "Mo": {"count": 12, "shortest_Å": 2.8, "mean_Å": 3.03}}, "charge_e": 1.58, "volume_Å³": 11.8, "moment_μB": 0.0}, "at_the_start": {"neighbours": {"C": {"count": 4, "shortest_Å": 2.28, "mean_Å": 2.37}, "Mo": {"count": 11, "shortest_Å": 2.87, "mean_Å": 3.1}}, "charge_e": 1.68, "volume_Å³": 13.0, "moment_μB": 0.0, "atoms_near": "C -1.69 1.43 -0.54; C 1.81 -0.52 1.37; C -1.11 -0.19 2.07; C -0.52 -1.11 -2.20; Mo -0.83 -2.65 -0.72; Mo -1.41 2.05 1.47; Mo 2.88 0.25 -0.25; Mo -2.37 -0.27 -1.73; Mo 1.48 2.53 0.67; Mo -2.90 -0.24 0.88; Mo 1.80 -2.51 0.17; Mo 1.63 -1.47 -2.36; Mo 0.68 -1.67 2.70; Mo 0.47 1.06 3.07; C 2.30 2.07 -1.13; C 0.03 -3.26 1.24"}, "at_the_top": {"neighbours": {"C": {"count": 4, "shortest_Å": 2.19, "mean_Å": 2.45}, "Mo": {"count": 11, "shortest_Å": 2.8, "mean_Å": 3.23}}, "charge_e": 1.75, "volume_Å³": 13.7, "moment_μB": 0.0, "atoms_near": "C -1.92 1.02 0.24; C -0.78 -1.65 -1.49; C 2.02 1.56 -0.34; C 1.47 -0.92 2.06; Mo 2.73 -0.22 0.56; Mo -2.65 -0.77 -0.94; Mo 1.34 2.15 1.50; Mo 1.51 -1.96 -1.62; Mo -1.44 1.44 2.28; Mo -1.06 -3.00 0.13; C -1.28 -0.73 2.93; Mo 1.54 -2.85 0.97; C -0.68 1.27 -3.08; Mo -2.99 -0.66 1.67; Mo -0.87 -0.79 -3.32"}, "moving_most_across_the_top": "the guest", "at_the_end": {"neighbours": {"C": {"count": 4, "shortest_Å": 2.27, "mean_Å": 2.35}, "Mo": {"count": 12, "shortest_Å": 3.02, "mean_Å": 3.17}}, "charge_e": 1.76, "volume_Å³": 13.1, "moment_μB": 0.0}, "jump_Å": 2.11, "neighbours_left_behind": 8, "other_atoms_that_moved_over_1_Å": [], "band": [[0.0, 0.0], [0.2, 0.13], [0.5, 0.37], [0.9, 0.5], [1.3, 0.35], [1.6, -0.11], [1.9, -0.5], [2.1, -0.6]], "moved_with_spin": false, "rise_in_the_cell's_pressure_from_start_to_top_GPa": -0.56, "estimated_change_at_a_relaxed_volume_eV": {"barrier": 0.01}}}, {"hop": 3, "cell": 2, "between_sites_of": "Mo", "no_barrier": "The guest hardly rests at its start, as its path rises by under 0.05 eV, on the band or in the single points.", "no_binding": "The guest's places with and without the vacancy are 1.5 Å apart, so the difference between two sites might count as binding.", "doubts": ["At the start, the guest lies over 1 Å from its place in the hop of the host's own atom."], "substitution_energy_eV": {"r²SCAN": -0.75, "PBEsol": -0.64, "RPBE": -0.58}, "barrier_of_the_host's_own_atom_eV": {"r²SCAN": 0.85, "PBEsol": 0.68, "RPBE": 0.78}, "vacancy's_formation_energy_with_no_guest_eV": {"r²SCAN": 2.46, "PBEsol": 2.88, "RPBE": 2.36}, "in_r²SCAN": {"with_no_vacancy": {"distance_from_the_site_Å": 0.3, "neighbours": {"C": {"count": 4, "shortest_Å": 2.26, "mean_Å": 2.57}, "Mo": {"count": 12, "shortest_Å": 2.69, "mean_Å": 3.04}}, "charge_e": 1.46, "volume_Å³": 12.8, "moment_μB": 0.0}, "at_the_start": {"neighbours": {"C": {"count": 4, "shortest_Å": 2.54, "mean_Å": 2.68}, "Mo": {"count": 10, "shortest_Å": 2.7, "mean_Å": 3.1}}, "charge_e": 1.56, "volume_Å³": 14.3, "moment_μB": 0.0, "atoms_near": "C -0.52 0.79 2.36; C 2.23 1.16 0.73; Mo 2.38 -1.08 0.67; C 0.30 1.85 -2.02; C -2.77 -0.01 -0.42; Mo 2.23 0.87 -1.53; Mo -1.86 1.42 -1.64; Mo -2.37 0.83 1.40; C -0.29 -2.65 -1.41; C -1.45 -0.36 -2.69; Mo -1.01 -1.24 2.73; Mo 0.16 -3.10 0.60; Mo 1.50 0.41 2.76; Mo 1.56 -1.98 -2.08; Mo 0.15 3.35 -0.65; Mo 0.25 0.50 -3.54"}}}, {"hop": 4, "cell": 3, "between_sites_of": "Mo", "barrier_eV": {"r²SCAN": 1.06, "PBEsol": 0.94, "RPBE": 0.92}, "end_over_start_eV": {"r²SCAN": -0.05, "PBEsol": -0.15, "RPBE": -0.06}, "substitution_energy_eV": {"r²SCAN": -0.46, "PBEsol": -0.37, "RPBE": -0.34}, "binding_to_the_vacancy_eV": {"r²SCAN": 0.46, "PBEsol": 0.46, "RPBE": 0.46}, "activation_over_the_host's_own_atom_eV": {"r²SCAN": -0.15, "PBEsol": -0.23, "RPBE": -0.15}, "barrier_of_the_host's_own_atom_eV": {"r²SCAN": 0.75, "PBEsol": 0.71, "RPBE": 0.61}, "vacancy's_formation_energy_with_no_guest_eV": {"r²SCAN": 1.33, "PBEsol": 1.71, "RPBE": 1.27}, "log10_of_the_hop's_rate_per_s": {"100 °C": {"r²SCAN": -1.4, "PBEsol": 0.2, "RPBE": 0.5, "spread": 1.9}, "400 °C": {"r²SCAN": 5.2, "PBEsol": 6.1, "RPBE": 6.3, "spread": 1.1}}, "in_r²SCAN": {"with_no_vacancy": {"distance_from_the_site_Å": 0.0, "neighbours": {"C": {"count": 3, "shortest_Å": 2.29, "mean_Å": 2.39}, "Mo": {"count": 11, "shortest_Å": 2.62, "mean_Å": 2.94}}, "charge_e": 1.36, "volume_Å³": 12.4, "moment_μB": 0.0}, "at_the_start": {"neighbours": {"C": {"count": 3, "shortest_Å": 2.27, "mean_Å": 2.38}, "Mo": {"count": 11, "shortest_Å": 2.62, "mean_Å": 3.07}}, "charge_e": 1.46, "volume_Å³": 13.3, "moment_μB": 0.0, "atoms_near": "C 1.05 2.00 -0.13; C -1.16 0.28 2.02; C 1.79 -1.12 -1.37; Mo 1.23 -2.26 0.47; Mo -0.77 2.12 -1.54; Mo 2.71 0.47 -0.49; Mo -2.74 0.17 0.58; Mo -1.19 -1.77 2.15; Mo -1.67 -0.32 -2.52; Mo -1.86 -2.48 -0.68; Mo 1.27 0.28 -2.99; Mo 0.43 -2.36 -2.25; Mo -1.16 2.36 2.05"}, "at_the_top": {"neighbours": {"C": {"count": 2, "shortest_Å": 2.13, "mean_Å": 2.19}, "Mo": {"count": 10, "shortest_Å": 2.71, "mean_Å": 3.08}}, "charge_e": 1.5, "volume_Å³": 14.3, "moment_μB": 0.0, "atoms_near": "C -1.84 0.10 1.09; C 0.58 1.77 -1.24; Mo 0.52 -2.51 -0.88; Mo 2.17 0.16 -1.64; Mo -1.73 -2.02 1.10; Mo -1.74 2.22 1.06; Mo 1.92 2.38 0.31; Mo -3.13 0.00 -0.53; Mo -0.85 0.32 3.05; C 1.36 -1.43 -2.61; Mo 2.95 -1.44 0.54; Mo -1.19 1.80 -2.56; Mo 0.79 -2.05 2.53; C 3.32 0.65 0.17; C -0.05 -3.26 1.04; C 2.40 -0.78 2.50"}, "moving_most_across_the_top": "the guest", "at_the_end": {"neighbours": {"C": {"count": 4, "shortest_Å": 2.32, "mean_Å": 2.47}, "Mo": {"count": 10, "shortest_Å": 2.77, "mean_Å": 3.0}}, "charge_e": 1.49, "volume_Å³": 13.1, "moment_μB": 0.0}, "jump_Å": 2.28, "neighbours_left_behind": 7, "other_atoms_that_moved_over_1_Å": [], "band": [[0.0, 0.0], [0.3, 0.28], [0.8, 0.81], [1.2, 1.03], [1.7, 0.68], [2.1, 0.12], [2.3, -0.07]], "moved_with_spin": false, "rise_in_the_cell's_pressure_from_start_to_top_GPa": 0.29, "estimated_change_at_a_relaxed_volume_eV": {"barrier": 0.0}}}], "run_times": ["r²SCAN relaxations and elastic bands in our DFT code, for a hop into a vacancy, 4 runs (107 atoms): 26 to 34 s each on one H200.", "searches for lower electronic states, and single points in r²SCAN, PBEsol and RPBE, in our DFT code, 5 runs (107 to 108 atoms): 27 to 96 s each on one H200.", "a search for paths on the learned potential PET-MAD-S 1.6, 4 runs (107 atoms): 48 to 529 s each on 4 vCPUs (AMD EPYC).", "r²SCAN relaxations and elastic bands in our DFT code, for a hop into a vacancy, 4 runs (107 atoms): 15 to 29 s each on one H100.", "searches for lower electronic states, and single points in r²SCAN, PBEsol and RPBE, in our DFT code, 10 runs (107 to 108 atoms): 29 to 126 s each on one H100.", "r²SCAN relaxations in our DFT code, of a guest on the host's site, 4 runs (108 atoms): 109 to 183 s each on 8 vCPUs (AMD EPYC 9755).", "r²SCAN relaxation of an element's crystal in our DFT code, 2 runs (1 to 2 atoms): 9 to 12 s each on 8 vCPUs (AMD EPYC).", "PBEsol relaxation of an element's crystal in our DFT code, 2 runs (1 to 2 atoms): 7 to 8 s each on 8 vCPUs (AMD EPYC).", "RPBE relaxation of an element's crystal in our DFT code, 2 runs (1 to 2 atoms): 6 to 9 s each on 8 vCPUs (AMD EPYC)."]}